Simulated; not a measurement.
{"formula": "La4InSbS9", "space_group": "P4_12_12", "property": "the gap, split-off energies, and Rashba and valley splittings of an insulator", "method": {"name": "a study of the band edges with spin–orbit coupling, starting from the crystal as relaxed in r²SCAN", "program": "dft", "settings": {"functional": "r2SCAN"}, "run_in": "r²SCAN with spin–orbit coupling", "as_run": ["The DFT code calculated the crystal again in r²SCAN with spin–orbit coupling, self-consistently and with no atom moved."], "in_general": "The DFT code finds the band edges self-consistently with spin–orbit coupling, on the ground state's structure. A Rashba or other linear coefficient is half the slope at which the spins' branches part, from where time reversal joins them. In r²SCAN, split-off energies lie typically 5% under the measurements in Carrier and Wei (arXiv:cond-mat/0403409). One giant Rashba splitting matches Sakano's photoemission (arXiv:1205.3005). The gaps are too narrow. The DFT code gives the levels and spins. Our own scripts take their differences and slopes, and take the crystal field out of a split-off energy by Hopfield's model."}, "notes": ["The DFT code calculated the crystal again in r²SCAN with spin–orbit coupling, self-consistently and with no atom moved."], "values": {"band_gap_with_spin–orbit_coupling_in_r²SCAN_in_eV": 2.6, "split-off_energy_of_the_valence_edge_in_r²SCAN_in_eV": null, "spin_splitting_at_the_valence_edge_in_r²SCAN_in_meV": 0, "linear_coefficient_of_the_valence_edge's_spin_splitting_in_r²SCAN_in_eV_Å": 0.02, "share_of_Rashba's_pattern_in_the_valence_edge's_spins_in_r²SCAN_in_%": 0, "share_of_the_valence_edge's_spins_on_one_axis_in_r²SCAN_in_%": null, "overall_share_of_the_valence_edge's_spins_on_one_axis_in_r²SCAN_in_%": null, "split-off_energy_of_the_conduction_edge_in_r²SCAN_in_eV": null, "spin_splitting_at_the_conduction_edge_in_r²SCAN_in_meV": 12, "linear_coefficient_of_the_conduction_edge's_spin_splitting_in_r²SCAN_in_eV_Å": null, "share_of_Rashba's_pattern_in_the_conduction_edge's_spins_in_r²SCAN_in_%": null, "share_of_the_conduction_edge's_spins_on_one_axis_in_r²SCAN_in_%": null, "overall_share_of_the_conduction_edge's_spins_on_one_axis_in_r²SCAN_in_%": null, "valley_splitting_of_the_valence_edge_in_r²SCAN_in_meV": 0}, "structure": {"cell": {"a": 10.36, "c": 28.413}, "sites": [["La", "8b", 0.0007, 0.2333, 0.1991], ["La", "8b", 0.0101, 0.351, 0.0517], ["La", "8b", 0.0566, 0.7279, 0.9072], ["La", "8b", 0.06, 0.2748, 0.9105], ["In", "8b", 0.0122, 0.7966, 0.0468], ["Sb", "8b", 0.0085, 0.1346, 0.6935], ["S", "4a", 0.1813, 0.1813, 0], ["S", "4a", 0.8095, 0.8095, 0], ["S", "8b", 0.0033, 0.6049, 0.0981], ["S", "8b", 0.0001, 0.4967, 0.717], ["S", "8b", 0.0049, 0.983, 0.103], ["S", "8b", 0.0108, 0.1727, 0.7877], ["S", "8b", 0.0194, 0.8134, 0.8001], ["S", "8b", 0.1744, 0.7017, 0.626], ["S", "8b", 0.1869, 0.2991, 0.1273], ["S", "8b", 0.1941, 0.7982, 0.5049]], "relaxed_in": "r²SCAN", "starting_structure": "a measured one from the Crystallography Open Database"}, "notes_on_the_results": {"notes": ["Band gap with the coupling: 2.60 eV, indirect, from Γ to a point near k = (0.33, 0, 0.25), against 2.66 eV without it. At the valence edge's k-point the direct gap is only 18 meV wider. Here k is in the reciprocal axes of the conventional cell.", "Without the coupling, neither edge is a threefold level that lies clear of the other bands, so no split-off energy is given.", "Spins at the valence edge: the band's two branches lie within 1 meV of each other. Near Γ they have no splitting that is linear in k, or one with a coefficient under 0.05 eV Å. The fit gives about 0.015, which is too small for this tool to resolve.", "Spins at the conduction edge: the band's two branches lie 12 meV apart. The edge lies 0.115 Å⁻¹ from X, where time reversal makes them meet, and 15 meV lower than the band there. That is more than the splitting, so the edge has been moved by something else, and no linear coefficient describes it."]}, "run_times": {"this_calculation": ["r²SCAN+SOC single point with band energies (120 atoms, 9 k-points, with a search for the band edges over many further k-points): 3.3 h on 16 vCPUs (Intel Xeon)."]}}